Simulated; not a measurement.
{"formula": "Ce3Hf2ZrP6", "space_group": "C2/m", "property": "a calculation that gave no result", "of": {"calculation": "a calculation of field gradients", "settings": {"element": "Hf", "spin_orbit": false}}, "method": {"name": "a calculation of field gradients, for the crystal as relaxed in r²SCAN", "program": "dft"}, "notes": ["The remaining notes are on the crystal's structure and ground state.", "r²SCAN leaves the 4f electron of trivalent Ce at the Fermi level, which can make an insulator a metal. A partly filled 4f shell has several states in r²SCAN, and a calculation can end in one that is up to 0.1 eV per atom above the lowest.", "r²SCAN can give a metal moments that are too large, or that the real one lacks, and can choose the wrong order."], "caution": "The crystal's structure or ground state is in some doubt; see the notes after the results.", "structure": {"cell": {"a": 6.729, "b": 11.685, "c": 6.893, "beta": 109.12}, "sites": [["Ce", "2a", 0, 0, 0], ["Ce", "4g", 0, 0.3342, 0], ["Hf", "4h", 0, 0.1669, 0.5], ["Zr", "2d", 0, 0.5, 0.5], ["P", "4i", 0.2382, 0, 0.7221], ["P", "8j", 0.2426, 0.3321, 0.7228]], "relaxed_in": "r²SCAN", "starting_structure": "a calculated one from the Alexandria database"}, "ground_state": {"method": "r²SCAN", "program": "dft", "energy_above_hull_meV_per_atom": 11, "magnetic_order": "ferromagnetic", "kind_of_order_is_decided_in_this_method": false}, "notes_on_the_results": {"notes": ["It was stopped before it finished.", "The remaining notes are on the crystal's structure and ground state.", "The magnetic order is undecided, since the lowest states are too close to rank with confidence.", "A distortion to a lower symmetry strains the crystal by up to 0.2%, which is averaged out in the structure that is given."]}, "run_times": {"this_calculation": ["r²SCAN single point with electric field gradients, with its SCF unconverged, 4 runs (24 atoms, spin-polarised): from 18 min (210 k-points) to 3.5 h (432 k-points) on 16 vCPUs, summing to 5.5 h.", "r²SCAN single point with electric field gradients (24 atoms, 210 k-points, spin-polarised): 51 min on 32 vCPUs (Intel Xeon).", "r²SCAN single point with electric field gradients, out of memory (24 atoms, 432 k-points, spin-polarised): 2 s on 32 vCPUs (Intel Xeon).", "Together these used 116 vCPU-hours."]}}